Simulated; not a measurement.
{"formula": "K2Ag2SrCl6", "space_group": "C2/m", "property": "refractive index and optical absorption", "method": {"name": "r²SCAN+rVV10 by independent particles, moved to HSE06's gap, without excitons, local fields, phonons or spin–orbit coupling", "program": "dft", "known_error": "In our tests on 54 crystals with direct gaps over 1.2 eV, it missed the refractive index measured below the gap by 3% on average, while Abbe numbers were about a quarter too high, and absorption near the edge was often only half the measured."}, "notes": ["The onsets rest on HSE06's gap, which is too narrow in such halides, and leave out excitons, which lower a real edge and so take back part of that error. In our tests on five, that gap lay from 1.5 eV under the measured edge of absorption to 0.3 above it.", "The remaining notes are on the crystal's structure and ground state.", "r²SCAN+rVV10 puts Cu's and Ag's filled d levels too high, so such a compound's gap is typically 1 to 2 eV too narrow, and can close."], "values": {"refractive_index_at_long_wavelengths": 1.68, "electronic_permittivity": 2.82, "refractive_index_at_589_nm": 1.7, "refractive_index_at_589_nm_by_polarisation": {"along c": 1.68, "along b": 1.69, "perpendicular to the bc plane": 1.74}, "birefringence_at_long_wavelengths": 0.058, "birefringence_at_589_nm": 0.062, "abbe_number": 38, "onset_of_direct_absorption_at_1_per_μm_eV": 4.73, "onset_above_band_gap_eV": 0.31, "onset_of_direct_absorption_at_10_per_μm_eV": 5.6, "direct_absorption_at_589_nm_per_μm": 0, "efficiency_of_an_ideal_solar_cell_0.5_μm_thick_by_direct_absorption_percent": 0.0}, "structure": {"cell": {"a": 13.668, "b": 7.446, "c": 7.128, "beta": 117.56}, "sites": [["K", "4i", 0.2412, 0, 0.6719], ["Ag", "4i", 0.4282, 0, 0.2819], ["Sr", "2a", 0, 0, 0], ["Cl", "4i", 0.2267, 0, 0.0884], ["Cl", "8j", 0.0731, 0.2586, 0.3349]], "relaxed_in": "r²SCAN+rVV10", "starting_structure": "a calculated one from the Alexandria database"}, "ground_state": {"method": "r²SCAN+rVV10", "program": "dft", "energy_above_hull_meV_per_atom": 85, "magnetic_order": "none"}, "notes_on_the_results": {"notes": ["Every transition is moved up by 1.01 eV, which makes the least direct gap 4.51 eV, as in HSE06. The band gap in HSE06 is 4.41 eV, and without phonons nothing is absorbed between the two.", "The transition across r²SCAN+rVV10's least direct gap, at Γ, is forbidden or nearly so: its Kane energy 2|p|²/m is under 0.01 eV. The first transition at that point whose mean Kane energy is 1 eV or more lies 2.66 eV higher.", "Some polarisation reaches 1 per μm at 4.63 eV, and at 5.12 eV all of them do, a spread of 0.48 eV. The first polarisation lies along b and the last at 9° from c, 90° apart.", "Up to 12 eV, the mean ε₂, smoothed by 0.1 eV, has peaks of 0.95 at 6.1 eV, 3.6 at 8.9 eV and 3.1 at 10.4 eV."]}, "run_times": {"this_property": ["HSE06 single point with band energies (11 atoms, 16 k-points, bands at 3 k-points): 8 s on 16 vCPUs (AMD EPYC).", "r²SCAN+rVV10 single point with independent-particle optics (11 atoms, 60 k-points, 116 bands, k·p interpolation between the k-points): 81 s on 4 vCPUs (Intel Xeon).", "r²SCAN+rVV10 single point with independent-particle optics (11 atoms, 60 k-points, 1 k-point for the optics, 30 empty bands): 48 s on 4 vCPUs (Intel Xeon).", "Together these used 11 vCPU-minutes."]}}